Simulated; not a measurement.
{"formula": "Fe2Al", "space_group": "P-3m1", "property": "relaxed structure and formation energy", "method": {"name": "r²SCAN", "program": "dft", "known_error": "On magnetic metals in our tests, it missed measured formation enthalpies by 0.08 eV per atom and volumes by 2% on average. Its competing phases and elements may have used one too. Put on one zero, their energies agreed within 0.13 meV per atom in nine of ten, but about one magnetic run in fifty ended in another state."}, "notes": ["A learned potential took the relaxation's first steps, and DFT finished it. No distortion of lower symmetry was looked for, except any that an order of spins or orbitals brings, so the crystal may be unstable against one.", "The hull is built from a list of measured and predicted phases of these elements, in the same method. Most of those were relaxed by a learned potential and then loosely by DFT, which in a few left the potential's cell as it was.", "In our tests the cohesive energies of 22 transition metals missed by 0.4 eV per atom on average, and a compound carries its elements' errors in proportion.", "The states at the Fermi level are averaged over about 0.1 eV.", "The formation energy is relative to ferromagnetic bcc Fe and fcc Al.", "r²SCAN puts the magnetic metals Cr, Fe and Co too low in energy beside many of their compounds, so one that has been made can seem unstable, most of all where that element is among its competing phases. In our tests, the formation energies of CoSb, Co₂P, Zr₂Co, HfCo₂, FeGe, FeSi and Cr₃Si lay about 0.1 to 0.2 eV per atom above measured ones, but those of Pt's alloys with Cr or Fe (CrPt₃, FePt, FePt₃ and Fe₃Pt) lay about as far below.", "r²SCAN can give a metal moments that are too large, or that the real one lacks, and can choose the wrong order."], "structure": {"cell": {"a": 4.086, "c": 2.556}, "sites": [["Fe", "2d", "1/3", "2/3", 0.3775], ["Al", "1a", 0, 0, 0]], "relaxed_in": "r²SCAN", "before_relaxation": {"source": "a calculated one from the Alexandria database", "space_group": "P-3m1", "cell": {"a": 4.057, "c": 2.578}, "sites": [["Fe", "2d", "1/3", "2/3", 0.3774], ["Al", "1a", 0, 0, 0]]}}, "values": {"formation_energy_eV_per_atom": -0.227, "energy_above_hull_meV_per_atom": 0, "cohesive_energy_eV_per_atom": 4.53, "band_gap_eV": 0.0, "states_at_fermi_level_per_eV_per_atom": 0.37, "unenhanced_sommerfeld_coefficient_mJ_per_K2_per_mol_of_atoms": 0.88, "density_g_per_cm3": 6.23, "volume_Å3_per_atom": 12.32, "magnetic_order": "ferromagnetic", "kind_of_order_is_decided_in_this_method": true, "net_moment_μB_per_formula_unit": 4.8, "dimensions_of_bonding": 3, "is_polar": false, "nearest_neighbours_Å": {"Fe–Fe": 2.44, "Fe–Al": 2.55}, "neighbours": {"Fe": "5 Fe (3 at 2.44 and 2 at 2.56 Å) and 6 Al (3 at 2.55 and 3 at 2.85 Å)", "Al": "12 Fe (6 at 2.55 and 6 at 2.85 Å) and 2 Al at 2.56 Å"}, "lowest_mixture_of_other_formulas": [{"formula": "Fe3Al", "space_group": "R-3m", "share_of_atoms": 0.741, "formation_energy_eV_per_atom": -0.188, "structure_is_from": "our own calculations"}, {"formula": "Fe3Al4", "space_group": "C2/m", "share_of_atoms": 0.259, "formation_energy_eV_per_atom": -0.251, "structure_is_by_analogy": true}], "energy_above_that_mixture_meV_per_atom": -23}, "notes_on_the_results": {"notes": ["Another structure of this formula, one from the Materials Project in space group P6/mmm, lies 81 meV per atom above the crystal.", "The relaxed crystal is itself among the listed phases, one from Alexandria."]}, "run_times": {"relaxation_and_ground_state": ["The learned potential PET-OMat, first guess at the structure, which DFT may not use (3 atoms): 7 s on 4 vCPUs (Intel Xeon).", "r²SCAN single point, 13 runs: from 3 s (3 atoms, 243 k-points, spin-polarised) to 13 s (6 atoms, 576 k-points, spin-polarised, light settings) on 4 vCPUs (AMD EPYC), summing to 1.7 min.", "r²SCAN single point, 2 runs (spin-polarised): 6 s (12 atoms, 288 k-points, light settings) and 10 s (6 atoms, 1,120 k-points) on 16 vCPUs (AMD EPYC).", "r²SCAN relaxation (3 atoms, 1,125 k-points, spin-polarised, 6 steps): 10 s on 4 vCPUs (AMD EPYC).", "r²SCAN relaxation, 4 runs (spin-polarised): from 7 s (6 atoms, 486 k-points, 8 steps) to 11 s (12 atoms, 243 k-points, 6 steps) on 16 vCPUs (AMD EPYC), summing to 39 s.", "r²SCAN single point with band energies (3 atoms, 6,561 k-points, bands at 642 k-points, spin-polarised): 10 s on 16 vCPUs (AMD EPYC).", "Together these used 25 vCPU-minutes."]}}